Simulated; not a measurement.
{"formula": "BaZn2V2O8", "space_group": "P-3", "property": "infrared spectrum", "method": {"name": "r²SCAN, from the harmonic vibrations at Γ and the Born charges", "program": "dft", "known_error": "In our tests of r²SCAN on 200 measured infrared and Raman lines of 41 crystals, half of the frequencies were within 1.6% and nine in ten within 7%, soft ones worst, but no intensity was compared with a measurement."}, "notes": ["By symmetry, the optical modes are 6Ag + 6Eg, seen in Raman spectra alone; and 6Au + 6Eu, seen in infrared spectra alone.", "Only a few kinds of bond are examined in naming a mode's motion, so it may also stretch others.", "The lines are at their harmonic, transverse frequencies. Stability away from Γ wasn't calculated. Intensities are areas, averaged over directions and for a mole of the formula as it's written. A relative one has the largest as 100, and is null where symmetry forbids the line. Brackets give the direction of the field that is absorbed. Only the main shares of the kinetic energy are given.", "The remaining notes are on the crystal's structure and ground state.", "In our tests on thirteen oxides of pentavalent V, the gap in r²SCAN was from 13% narrower than the measured one to 30% wider, and more often wider."], "structure": {"cell": {"a": 5.553, "c": 8.146}, "sites": [["Ba", "1a", 0, 0, 0], ["Zn", "2d", "1/3", "2/3", 0.2915], ["V", "2d", "1/3", "2/3", 0.7284], ["O", "2d", "1/3", "2/3", 0.524], ["O", "6g", 0.0187, 0.4066, 0.8026]], "relaxed_in": "r²SCAN", "starting_structure": "a calculated one, made by putting other elements into a structure from the Materials Project or the Crystallography Open Database and relaxing it with the learned potential PET-OMat"}, "values": {"infrared_active_lines": 12, "strongest_line_cm-1": 766, "its_intensity_km_per_mol": 5129, "total_intensity_km_per_mol": 8774, "highest_polar_longitudinal_frequency_cm-1": 1053, "lines": [{"frequency_cm-1": 63, "symmetry": "Eg", "relative_intensity": null, "raman_active": true, "kinetic_energy": "Zn 42%, O 37%, V 21%"}, {"frequency_cm-1": 79, "symmetry": "Eu (⊥ c)", "relative_intensity": 2, "raman_active": false, "kinetic_energy": "Ba 56%, O 27%"}, {"frequency_cm-1": 110, "symmetry": "Au (∥ c)", "relative_intensity": 2, "raman_active": false, "kinetic_energy": "Ba 62%, O 28%"}, {"frequency_cm-1": 124, "symmetry": "Eu (⊥ c)", "relative_intensity": 3, "raman_active": false, "kinetic_energy": "O 65%, Ba 16%, Zn 16%"}, {"frequency_cm-1": 128, "symmetry": "Ag", "relative_intensity": null, "raman_active": true, "kinetic_energy": "Zn 46%, O 31%, V 23%"}, {"frequency_cm-1": 128, "symmetry": "Eg", "relative_intensity": null, "raman_active": true, "kinetic_energy": "O 72%, Zn 17%", "motion": "turns VO₄ groups"}, {"frequency_cm-1": 184, "symmetry": "Au (∥ c)", "relative_intensity": 0, "raman_active": false, "kinetic_energy": "O 65%, Zn 25%"}, {"frequency_cm-1": 213, "symmetry": "Ag", "relative_intensity": null, "raman_active": true, "kinetic_energy": "O 67%, Zn 33%"}, {"frequency_cm-1": 225, "symmetry": "Eu (⊥ c)", "relative_intensity": 10, "raman_active": false, "kinetic_energy": "O 55%, Zn 36%"}, {"frequency_cm-1": 241, "symmetry": "Eg", "relative_intensity": null, "raman_active": true, "kinetic_energy": "O 58%, Zn 32%"}, {"frequency_cm-1": 295, "symmetry": "Ag", "relative_intensity": null, "raman_active": true, "kinetic_energy": "O 49%, V 38%"}, {"frequency_cm-1": 299, "symmetry": "Au (∥ c)", "relative_intensity": 5, "raman_active": false, "kinetic_energy": "Zn 45%, O 30%, V 25%"}, {"frequency_cm-1": 319, "symmetry": "Eu (⊥ c)", "relative_intensity": 0, "raman_active": false, "kinetic_energy": "O 77%, V 20%", "motion": "bends VO₄ groups"}, {"frequency_cm-1": 332, "symmetry": "Eg", "relative_intensity": null, "raman_active": true, "kinetic_energy": "O 79%, V 19%", "motion": "bends VO₄ groups"}, {"frequency_cm-1": 450, "symmetry": "Eu (⊥ c)", "relative_intensity": 5, "raman_active": false, "kinetic_energy": "O 85%", "motion": "bends VO₄ groups"}, {"frequency_cm-1": 457, "symmetry": "Eg", "relative_intensity": null, "raman_active": true, "kinetic_energy": "O 87%", "motion": "bends VO₄ groups"}, {"frequency_cm-1": 470, "symmetry": "Au (∥ c)", "relative_intensity": 8, "raman_active": false, "kinetic_energy": "O 77%, V 22%", "motion": "bends VO₄ groups"}, {"frequency_cm-1": 484, "symmetry": "Ag", "relative_intensity": null, "raman_active": true, "kinetic_energy": "O 82%", "motion": "bends VO₄ groups"}, {"frequency_cm-1": 766, "symmetry": "Eu (⊥ c)", "relative_intensity": 100, "raman_active": false, "kinetic_energy": "O 66%, V 34%", "motion": "stretches V–O antisymmetrically"}, {"frequency_cm-1": 776, "symmetry": "Eg", "relative_intensity": null, "raman_active": true, "kinetic_energy": "O 66%, V 34%", "motion": "stretches V–O antisymmetrically"}, {"frequency_cm-1": 846, "symmetry": "Ag", "relative_intensity": null, "raman_active": true, "kinetic_energy": "O 89%", "motion": "stretches V–O"}, {"frequency_cm-1": 846, "symmetry": "Au (∥ c)", "relative_intensity": 7, "raman_active": false, "kinetic_energy": "O 92%", "motion": "stretches V–O"}, {"frequency_cm-1": 969, "symmetry": "Ag", "relative_intensity": null, "raman_active": true, "kinetic_energy": "O 81%, V 19%", "motion": "stretches V–O"}, {"frequency_cm-1": 995, "symmetry": "Au (∥ c)", "relative_intensity": 27, "raman_active": false, "kinetic_energy": "O 82%, V 18%", "motion": "stretches V–O antisymmetrically"}]}, "ground_state": {"method": "r²SCAN", "program": "dft", "energy_above_hull_meV_per_atom": 1, "magnetic_order": "none"}, "notes_on_the_results": {"notes": ["The Born charges, as means over directions and each element's atoms, are 2.95 for Ba, 2.25 for Zn, 3.47 for V and −1.80 for O. A line's dipole needn't follow from the mean Born charges, since their principal values run from −3.50 to −0.66 for O."]}, "run_times": {"this_property": ["r²SCAN DFPT Γ-point phonons, permittivity and Born charges with their ground state (13 atoms, 48 k-points, further k-points of its own for the field's response): 19 s on 16 vCPUs (AMD EPYC)."]}}